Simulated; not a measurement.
{"series": "Reduction of Ti(IV) with 1 × L, at a net charge of +1, to Ti(III), with no proton", "what_changes": "the ligand L", "about": "These values are gathered from the members' own records, and the series may have further members that aren't given here. A pair of members is compared in the methods that have both. The methods disagree on it if two put it in opposite orders, each by more than any stated margin, and it's otherwise too close to tell if one is within that margin. Signs are counted likewise. A percentage is null where the mean size is within the margin. Agreement between methods doesn't show that they're right.", "quantities": [{"quantity": "standard potential against the hydrogen electrode, in V, with 12 outer waters", "methods_and_checks": ["Single points in def2-TZVPD and SMD water, with any CCSD(T) in a local approximation (DLPNO) and near its basis limit, on B3LYP-D4's structures and vibrations of the lowest forms that a learned potential proposed, at 25 °C. Any CCSD(T) has ωB97M-V's outer waters. All methods share their arrangements, which scatter by about 6 kJ/mol a solute, so small differences between members may be chance. Against 76 potentials that were measured, or follow from measured constants, ωB97M-V's values with 12 outer waters were 0.20 V off on average (34% of their mean size), with a mean error of +0.12. The other methods' average misses were: PBE0-D3(BJ) 0.19, r²SCAN-D4 0.31, CCSD(T) 0.08 (on 12). Between like-charged cases that differ only in the ion or the ligand, the 104 changes were off by 35% of their measured mean size, and 96% of the 83 of 0.2 V or more had the right sign. Within one oxidation state, the 46 changes were off by 14% of their measured mean size, and 100% of the 35 of 0.2 V or more had the right sign. The check of ωB97M-V, whose marks were 0.3 V, 50% and 85%, was passed."], "members": [{"member": "chloride", "note": "[TiOCl(H₂O)₄]⁺ + e⁻ ⇌ [TiCl(OH)₂(H₂O)₃].", "ωB97M-V": -0.26, "PBE0-D3(BJ)": -0.37, "r²SCAN-D4": -0.78}, {"member": "fluoride", "note": "[TiOF(H₂O)₄]⁺ + e⁻ ⇌ [TiF(OH)₂(H₂O)₃].", "ωB97M-V": -0.3, "PBE0-D3(BJ)": -0.38, "r²SCAN-D4": -0.83}], "agreement": {"margin": 0.05, "all methods": {"on_each_member's_sign": {"agree": 2, "disagree": 0}, "on_each_pair's_order": {"agree": 0, "disagree": 0, "too_close_to_tell": 1}}, "PBE0-D3(BJ) against ωB97M-V": {"on_each_member's_sign": {"agree": 2, "disagree": 0}, "on_each_pair's_order": {"agree": 0, "disagree": 0, "too_close_to_tell": 1}, "mean_difference": -0.095, "mean_absolute_difference_as_percent_of_the_mean_size": 33.9, "mean_absolute_difference_in_changes_between_members_as_percent_of_their_mean_size": null}, "r²SCAN-D4 against ωB97M-V": {"on_each_member's_sign": {"agree": 2, "disagree": 0}, "on_each_pair's_order": {"agree": 0, "disagree": 0, "too_close_to_tell": 1}, "mean_difference": -0.525, "mean_absolute_difference_as_percent_of_the_mean_size": 187.5, "mean_absolute_difference_in_changes_between_members_as_percent_of_their_mean_size": null}}}, {"quantity": "standard potential against the hydrogen electrode, in V, with no outer waters", "methods_and_checks": ["Single points in def2-TZVPD and SMD water, with any CCSD(T) in a local approximation (DLPNO) and near its basis limit, on B3LYP-D4's structures and vibrations of the lowest forms that a learned potential proposed, at 25 °C. Each species' form was chosen by ωB97M-V, allowing for outer waters, and so needn't be its lowest without them, or in another method. Against 76 potentials that were measured, or follow from measured constants, ωB97M-V's values with no outer waters were 0.47 V off on average (83% of their mean size), with a mean error of +0.43. The other methods' average misses were: PBE0-D3(BJ) 0.36, r²SCAN-D4 0.27, LC-ωPBE-D3(BJ) 0.44, CCSD(T) 0.29 (on 12). Between like-charged cases that differ only in the ion or the ligand, the 104 changes were off by 29% of their measured mean size, and 99% of the 83 of 0.2 V or more had the right sign. Within one oxidation state, the 46 changes were off by 18% of their measured mean size, and 100% of the 35 of 0.2 V or more had the right sign. The check of ωB97M-V, whose marks were 0.3 V, 50% and 85%, was missed."], "members": [{"member": "chloride", "note": "[TiOCl(H₂O)₄]⁺ + e⁻ ⇌ [TiCl(OH)₂(H₂O)₃].", "ωB97M-V": 0.02, "PBE0-D3(BJ)": -0.26, "r²SCAN-D4": -0.63, "LC-ωPBE-D3(BJ)": -0.12}, {"member": "fluoride", "note": "[TiOF(H₂O)₄]⁺ + e⁻ ⇌ [TiF(OH)₂(H₂O)₃].", "ωB97M-V": -0.21, "PBE0-D3(BJ)": -0.48, "r²SCAN-D4": -0.87, "LC-ωPBE-D3(BJ)": -0.34}], "agreement": {"margin": 0.05, "all methods": {"on_each_member's_sign": {"agree": 1, "disagree": 0, "too_close_to_tell": 1}, "on_each_pair's_order": {"agree": 1, "disagree": 0}}, "PBE0-D3(BJ) against ωB97M-V": {"on_each_member's_sign": {"agree": 1, "disagree": 0, "too_close_to_tell": 1}, "on_each_pair's_order": {"agree": 1, "disagree": 0}, "mean_difference": -0.275, "mean_absolute_difference_as_percent_of_the_mean_size": 239.1, "mean_absolute_difference_in_changes_between_members_as_percent_of_their_mean_size": 4.3}, "r²SCAN-D4 against ωB97M-V": {"on_each_member's_sign": {"agree": 1, "disagree": 0, "too_close_to_tell": 1}, "on_each_pair's_order": {"agree": 1, "disagree": 0}, "mean_difference": -0.655, "mean_absolute_difference_as_percent_of_the_mean_size": 569.6, "mean_absolute_difference_in_changes_between_members_as_percent_of_their_mean_size": 4.3}, "LC-ωPBE-D3(BJ) against ωB97M-V": {"on_each_member's_sign": {"agree": 1, "disagree": 0, "too_close_to_tell": 1}, "on_each_pair's_order": {"agree": 1, "disagree": 0}, "mean_difference": -0.135, "mean_absolute_difference_as_percent_of_the_mean_size": 117.4, "mean_absolute_difference_in_changes_between_members_as_percent_of_their_mean_size": 4.3}}}]}